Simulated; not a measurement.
{"formula": "LiSr3TaO6", "space_group": "R-3c", "property": "lattice thermal conductivity", "of": {"temperature_K": 300}, "method": {"name": "the phonons' Boltzmann equation with three-phonon, four-phonon and isotope scattering, and wave-like tunnelling between branches, on forces from r²SCAN", "program": "The DFT code, phono3py 4.13 and FourPhonon 1.3, with our own scripts for the force constants", "known_error": "In our tests near 300 K, some in PBEsol, crystals that were too anharmonic for this method or had imaginary modes came out at 0.3 to 4 times the measured value."}, "notes": ["The crystal is taken as perfectly ordered, and any mixing of its elements on one kind of site, as in a solid solution, would usually lower the conductivity, and greatly if their masses differ widely.", "Wavevectors q are in the reciprocal axes of the conventional cell.", "The values leave out spin–orbit coupling.", "The remaining notes are on the crystal's structure and ground state.", "In a wide-gap oxide of Ti, V, Nb, Ta, Mo or W, the gap in r²SCAN is typically 0 to 15% below the measured edge of absorption, by our tests."], "caution": "Some of these results are doubtful; see the notes after them.", "values": {"conductivity_W_per_m_K": null}, "structure": {"cell": {"a": 9.81, "c": 11.176}, "sites": [["Li", "6a", 0, 0, 0.25], ["Sr", "18e", 0.3521, 0, 0.25], ["Ta", "6b", 0, 0, 0], ["O", "36f", 0.0246, 0.1761, 0.3957]], "relaxed_in": "r²SCAN", "starting_structure": "a calculated one from the Materials Project"}, "ground_state": {"method": "r²SCAN", "program": "dft", "energy_above_hull_meV_per_atom": 0, "magnetic_order": "none"}, "notes_on_the_results": {"notes": ["The conductivity isn't settled, since at 300 K the calculated widths of its phonons are on average 29.0% of their frequencies, counting none as over 100%, and we trust this perturbation theory only up to 8%. Without four-phonon scattering, whose calculated rates are unsure once they are so high, the mean width would be 8.1%. The fitted force constants give no imaginary phonon.", "The solution itself came to 1.11 W/(m K), as a mean over directions. That and the figures below may be far off, and count as no values. In our tests, crystals that were too anharmonic mostly came out at 0.4 to 0.9 times their measured conductivities, but CuI at 4 times. The force constants were fitted to the forces in 64 randomly displaced supercells, with Born charges found by perturbation theory with r²SCAN.", "By direction, the solution came to 0.93 W/(m K) in the plane of a and b, and 1.47 along c.", "The heat capacity is 2.45 MJ/(m³ K). In displacements as large as classical thermal motion's, the cubic forces are 16% of the harmonic ones. The strongest bonds set that figure, which says little of a loosely held atom. Over all the modes, most of which carry little heat, the phonons' widths are on average 29.0% of their frequencies, and would be 8.1% without four-phonon scattering. Four-phonon collisions make 45% of the scattering of those that carry the heat.", "Half of the heat is carried by phonons below 49 cm⁻¹, and nine tenths below 517, in a spectrum that reaches 753 and whose widest gap runs from 674 to 745. Half is carried by free paths of over 4.5 nm, in modes that hold 0.44% of the heat capacity. Half is carried by phonons that are faster than 2.8 km/s, and half by those that live longer than 1.7 ps. These medians follow whichever modes still carry the heat, so more scattering can raise them.", "By frequency, in steps of 100 cm⁻¹ from zero, the shares of the heat are 63, 9, 8, 7, 2 and 9%, with 2% above 600. By branch, counted from the lowest at each wavevector, the first 6 carry 15, 26, 21, 0, 0 and 0%, and the other 60 together 37%.", "These are the 8 modes with the largest shares of the heat on this mesh of 375 wavevectors, each with its number of equivalent wavevectors, its frequency, speed and lifetime, and their joint share: branch 3 at q = (1/5, 0, 0), ×6, 44 cm⁻¹, 5.4 km/s, 4.1 ps, 10.5%; branch 2 at q = (1/5, 0, 0), ×6, 24 cm⁻¹, 3.0 km/s, 8.3 ps, 6.5%; branch 2 at q = (1/5, 0, 1/5), ×6, 33 cm⁻¹, 3.3 km/s, 6.5 ps, 4.9%; branch 3 at q = (0, 1/5, 1/5), ×6, 52 cm⁻¹, 5.0 km/s, 2.5 ps, 4.3%; branch 3 at q = (0, 0, 1/5), ×2, 33 cm⁻¹, 5.5 km/s, 5.8 ps, 3.9%; branch 1 at q = (1/5, 0, 0), ×6, 21 cm⁻¹, 2.5 km/s, 5.3 ps, 2.9%; branch 2 at q = (0, 1/5, 1/5), ×6, 32 cm⁻¹, 3.2 km/s, 3.5 ps, 2.5%; branch 1 at q = (1/5, 0, 1/5), ×6, 30 cm⁻¹, 3.0 km/s, 3.8 ps, 2.3%. The modes nearest Γ also stand for the longer waves that the mesh misses, so their shares, and those of the lowest frequencies, depend on the mesh. The four-phonon rates are sampled at random, so the lifetime and share of a mode that is scattered mostly that way can be far off.", "It would be 56% higher without four-phonon scattering, the same with one isotope of each element, and the same by relaxation times, which treat every collision as resisting the flow. Tunnelling between modes gives 57% of it, or 0.63 W/(m K), which is left out of the shares of the heat above. Our own correction for the longest sound waves, which phono3py's mesh samples poorly, gives 7% of the conductivity. In grains of 100 nm, whose walls scatter every phonon, it is 1.06 W/(m K), or 95% as much. That includes 0.63 W/(m K) of tunnelling, which was calculated again with the walls' scattering added to the modes' widths. Of the heat in those grains, tunnelling aside, half is carried below 52 cm⁻¹ and nine tenths below 527, and the lowest three branches carry 58%. With tunnelling, the conductivity within such a grain is 0.88 W/(m K) along a, 0.88 along b and 1.41 along c. Tunnelling isn't calculated again for the mean values without four-phonon scattering and with one isotope of each element, but is held at 0.63 W/(m K).", "By the fitted force constants, the lowest optical mode at Γ is 79 cm⁻¹, with 54% of its kinetic energy on Sr and 33% on Ta; and the lowest mode of the waves that double the cell, at q = (0, 1/2, 1), is 44 cm⁻¹, with 56% of its kinetic energy on O and 39% on Sr. A mode can be low because its atoms are heavy, so these shares needn't show which atom is held most loosely.", "At 300 K its phonons are strongly damped. Heat then also shifts their frequencies, which is left out, and can change the value by a third or more.", "A separate calculation of its harmonic spectrum, by frozen waves, found no imaginary mode at its own wavevectors."]}, "run_times": {"this_property": ["Drawing of randomly displaced supercells: 2 s on 4 vCPUs (AMD EPYC).", "r²SCAN single point, 56 runs: from 8 s (88 atoms, 4 k-points) to 77 s (110 atoms, 2×2×2 k-mesh) on 16 vCPUs, summing to 15 min.", "r²SCAN single point, 12 runs (66 atoms, 4 k-points): 19 to 27 s each on 4 vCPUs (AMD EPYC), summing to 4.4 min.", "r²SCAN DFPT permittivity and Born charges with their ground state (22 atoms, 32 k-points, further k-points of its own for the field's response): 22 s on 16 vCPUs (AMD EPYC).", "phono3py and FourPhonon, phonon Boltzmann transport with three-phonon scattering and randomly sampled four-phonon processes, after a fit of force constants to given forces (22 atoms, 375 three-phonon q-points): 5.0 min on 16 vCPUs (Intel Xeon).", "Together these used 5.9 vCPU-hours."]}}